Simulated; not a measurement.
{"formula": "USi3", "space_group": "Pm-3m", "property": "relaxed structure and ground state", "method": {"name": "r²SCAN0", "program": "dft", "in_general": "The crystal is relaxed with density functional theory in a plane-wave PAW code, using r²SCAN0, a hybrid of r²SCAN with a quarter of exact exchange, with spin. DFT starts from a learned potential's guess (PET-MAD or PET-OMat) where that lies near the starting structure, and from the starting structure too where the guess goes far. A few collinear magnetic orders are tried wherever a moment survives, and the relaxation keeps the starting symmetry unless such an order lowers it. All this is at 0 K, for perfectly ordered crystals, without zero-point energy, spin–orbit coupling, a Hubbard U or long-range dispersion forces. Here r²SCAN relaxes each crystal first and searches its magnetic orders. r²SCAN0 then relaxes it again on a coarser k-mesh, and its energy is corrected to the usual mesh by the change that r²SCAN shows between the two. In HSE06, where we tested it, that leaves an error of about 2 meV per atom in an insulator, and up to 20 in a metal. Where both functionals give a crystal no moments and a gap of over 0.15 eV, and r²SCAN shows that the coarser mesh displaces its structure, that is corrected in the same way.", "caveats": ["Elemental U has several states of the f electrons in r²SCAN0, and we haven't checked that the lowest is found. So a formation energy is less sure than usual.", "The moments on uranium are the spins alone, without the orbital moment, which opposes the spin and is usually as large or larger. The real moments on uranium, and their order, may be quite different, and in many such metals they vanish."]}, "notes": ["The moments on uranium are the spins alone, without the orbital moment, which opposes the spin and is usually as large or larger. The real moments on uranium, and their order, may be quite different, and in many such metals they vanish.", "Uranium has no stable isotope, so this crystal is radioactive.", "r²SCAN0 began from r²SCAN's result, and ran on a coarser k-mesh. Its energy is corrected to the usual mesh by the change that r²SCAN shows between the two, which in a metal leaves it uncertain by 5 to 20 meV per atom.", "Elemental U has several states of the f electrons in r²SCAN0, and we haven't checked that the lowest is found. So a formation energy is less sure than usual."], "structure": {"cell": {"a": 4.046}, "sites": [["U", "1a", 0, 0, 0], ["Si", "3c", 0, 0.5, 0.5]], "relaxed_in": "r²SCAN0", "starting_structure": "a measured one from the Crystallography Open Database", "before_relaxation": {"space_group": "Pm-3m", "cell": {"a": 4.036}, "sites": [["U", "1a", 0, 0, 0], ["Si", "3c", 0, 0.5, 0.5]]}}, "values": {"volume_Å3_per_atom": 16.56, "density_g_per_cm3": 8.08, "formation_energy_eV_per_atom": -0.466, "band_gap_eV": 0.0, "magnetic_order": "antiferromagnetic", "net_spin_moment_μB_per_formula_unit": 0.0, "largest_atomic_spin_moment_μB": 1.83}, "measured": ["Measured at an unlisted temperature: a = 4.036 Å (Fiz.-Khim. Splavov Tugoplavkikh Soedin. Toriem Uranom, page 123, 1972; COD 1539619). The relaxed volume is 0.8% larger."], "notes_on_the_results": {"notes": ["Relaxed USi₃: space group Pm-3m, 4 atoms in the primitive cell, 16.56 Å³ per atom, 8.08 g/cm³", "Neighbours: U has 12 Si at 2.86 Å [cuboctahedron]. Si has 4 U at 2.86 Å and 8 Si at 2.86 Å [cuboctahedron].", "Formation energy: −0.466 eV per atom, from α-U (space group Cmcm) and Si (space group Fd-3m).", "Magnetism: antiferromagnetic, with no net moment. Spins are opposed in 1/3 of the U–U pairs at 4.05 Å and in 2/3 at 5.72 Å. The spins form alternating (100) layers, 4.0 Å apart. The moments within atomic spheres, whose radii are about 0.4 of each atom's shortest bond and so grow with it, are U ±1.83; Si ±0.04 and 0.00 μB. This order is the lowest that a search in r²SCAN found from five collinear starts. In r²SCAN itself, the best order with opposed spins lies 34 meV per U below parallel spins.", "This order strains the crystal by up to 0.5%, which is averaged out in the structure above.", "r²SCAN had relaxed the crystal to 16.31 Å³ per atom.", "Band gap (r²SCAN0): none, so it is a metal."]}, "run_times": {"this_calculation": ["r²SCAN single point, 13 runs: from 3 s (4 atoms, 500 k-points, light settings) to 39 s (8 atoms, 648 k-points, spin-polarised) on 4 vCPUs, summing to 3.2 min.", "r²SCAN relaxation, 3 runs (4 atoms, 4 steps): from 26 s (3,456 k-points) to 38 s (686 k-points, spin-polarised) on 4 vCPUs (AMD EPYC), summing to 97 s.", "r²SCAN relaxation (8 atoms, 294 k-points, spin-polarised, 5 steps): 29 s on 16 vCPUs (AMD EPYC).", "r²SCAN0 single point, 3 runs: from 50 s (4 atoms, 432 k-points) to 5.2 min (8 atoms, 216 k-points, spin-polarised) on 16 vCPUs, summing to 11 min.", "PBEsol+U single point, 4 runs (8 atoms, 18 k-points, spin-polarised): 5 to 9 s each on 4 vCPUs (Intel Xeon), summing to 31 s.", "PBEsol+U search for the lowest filling of the orbitals (8 atoms, 18 k-points, spin-polarised, light settings): 4 s on 4 vCPUs (Intel Xeon).", "r²SCAN0 relaxation (8 atoms, 216 k-points, spin-polarised, 5 steps): 15 min on 16 vCPUs (Intel Xeon).", "Together these used 7.3 vCPU-hours."]}}